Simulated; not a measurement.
{"property": "migration barrier of a dopant or an impurity", "host": "SiO2", "host_structure": "α-quartz", "guest": "Pt", "defect": "interstitial Pt", "charge": 2, "unpaired_electrons": 0, "choice_of_charge": "A rough first look in r²SCAN tried the charges +2, +1 and 0. This one was taken as the lowest of those over part of the gap. It needn't be the stable one at a given Fermi level.", "definition": "The highest point of the lowest path that was found on which the guest can travel without end in at least one direction, counted from the defect's lowest form (a form is a relaxed local minimum), at a fixed charge and spin. As for diffusion in equilibrium, the path needn't pass through that form, though a guest that starts there has to get out of it first. The guest may take a host atom's site while that atom stays beside it (within 3.3 Å for the lowest form, unless the path has a lower one, and about 4.7 Å on the way, or 0.3 Å more in the larger cell). It leaves out the energy to form the defect, and any trapping at others.", "method": "Plane-wave PAW DFT in our DFT code, on the host's r²SCAN lattice, with the supercell fixed and all atoms free. Forms were relaxed from many starts and joined by climbing-image elastic bands, in r²SCAN at 420 eV, in 72 sites with one mean-value k-point. The search then went on from its low forms and hops in 243 sites with the Γ point. In all it took 256 relaxations and 237 bands in r²SCAN. r²SCAN's barrier is from single points on the deciding structures, at 520 eV with one mean-value k-point. HSE06's adds to each of those the change from r²SCAN to HSE06 in the 72-site cell, where both relaxed the forms and the bands. HSE06 had no search of its own. The barrier has no spin polarisation. Single points at 420 eV, with the searches' k-points, then tested the lowest form and the highest saddle against r²SCAN's triplet and, if that lay under 2.5 eV above, against a start with opposite spins. Warnings about magnetism can come from those. A charged cell has a uniform background, and no correction, which would nearly cancel in a barrier. There is no zero-point, thermal, spin–orbit or added dispersion term.", "known_errors": "Against measured barriers of interstitials, r²SCAN missed 13 in covalent semiconductors, mostly silicon, by 0.11 eV on average (at worst 0.75 too low); 5 of H, Li and He in TiO₂, SnO₂ and In₂O₃ by 0.42 eV on average (at worst 1.15 too low); and 10 loosely measured ones, most in nitrides, by 0.43 eV on average (at worst 1.15 too low). HSE06 did about as well. None was of a halogen or in HfO₂, ZrO₂ or Al₂O₃, and a measured barrier can include trapping or be along a harder direction. The search can miss a lower form or path. A second one, with other random starts and twice the effort, moved 3 of 97 barriers by over 0.1 eV. VASP, on the same structures, came within 0.02 eV of 18 r²SCAN barriers of closed-shell defects in hosts with a gap, on average, and 0.11 at worst.", "migration_barrier_eV": {"r2SCAN": 0.72, "HSE06": 0.72}, "r2SCAN_barrier_is_for_travel": "along [0 0 1]", "directions": {"about": "These are r²SCAN's as relaxed, and those by extent count from form A. Directions and planes are in the conventional cell, and stand for their equivalents, which together may span more dimensions than one path does. All but the lowest had a lighter search, and so are upper bounds.", "r2SCAN_barriers_by_extent_of_travel_eV": {"along [0 0 1]": 0.72, "in all three dimensions": 1.96}}, "path": {"about": "Structures and energies here are r²SCAN's as relaxed, before the final single points, and energies count from form A. A letter stands for all of a form's copies by symmetry, and a hop may be taken either way. Up to five of the lowest forms are listed, with those on the path. Other atoms than those named may lie well off their sites.", "forms": {"A": {"r2SCAN_energy_eV": 0.0, "is": "Pt between the sites. Nearest to the guest are 4 O at 2.02 to 2.16 Å."}, "B": {"r2SCAN_energy_eV": 0.04, "is": "Pt between the sites. Nearest to the guest are 4 O at 1.99 to 2.21 Å."}, "C": {"r2SCAN_energy_eV": 0.19, "is": "Pt between the sites. Nearest to the guest are 4 O at 1.99 to 2.16 Å."}, "D": {"r2SCAN_energy_eV": 0.26, "is": "Pt between the sites. Nearest to the guest are 4 O at 1.99 to 2.12 Å."}, "E": {"r2SCAN_energy_eV": 0.26, "is": "Pt between the sites. Nearest to the guest are 4 O at 2.01 to 2.17 Å."}, "F": {"r2SCAN_energy_eV": 0.52, "is": "Pt between the sites. Nearest to the guest are 4 O at 2.08 to 2.09 Å."}}, "hops": [{"hop": 1, "between": ["B", "A"], "largest_moves": "Pt by 0.5 Å", "r2SCAN_energies_along_it_eV": [0.04, 0.08, 0.1, 0.04, 0.0]}, {"hop": 2, "between": ["B", "E"], "largest_moves": "Pt by 0.8 Å", "r2SCAN_energies_along_it_eV": [0.04, 0.14, 0.58, 0.3, 0.26]}, {"hop": 3, "between": ["E", "F"], "largest_moves": "O by 1.1 Å, O by 0.9 Å and Pt by 0.8 Å", "r2SCAN_energies_along_it_eV": [0.26, 0.31, 0.49, 0.61, 0.64, 0.69, 0.72, 0.59, 0.52, 0.52], "is_the_highest": true}], "a_sequence_of_hops_that_repeats": [1, 2, 3, 3, 2, 1], "at_the_highest_saddle": "Nearest to the guest are 3 O at 2.02 to 2.08 Å and 1 O at 2.50 Å."}, "other_spins_with_energies_over_this_lowest_form": [{"unpaired_electrons": 2, "lowest_form_eV": {"r2SCAN_in_the_smaller_cell": 0.38}, "top_of_its_path_eV": {"r2SCAN_in_the_smaller_cell": 0.62}}], "r2SCAN_as_relaxed_by_sites_in_the_supercell_eV": {"72": 0.62, "243": 0.72, "72, for the larger cell's form and saddle": 0.52}, "structures": {"about": "The cells are the host's r²SCAN ones. The atoms are those within 4.5 Å of the guest, in Å from it, as r²SCAN relaxed them. The saddle needn't lie beside the lowest form.", "space_group": "P3_221 (154)", "conventional_cell_ang": [[4.921, 0.0, 0.0], [-2.46, 4.262, 0.0], [0.0, 0.0, 5.416]], "supercell_ang": [[-7.381, 12.785, 0.0], [-7.381, -12.785, 0.0], [0.0, 8.523, 16.249]], "lowest_form": ["Pt 0.00 0.00 0.00", "O -1.61 -1.17 0.38", "O 1.81 0.81 -0.38", "O 0.57 1.02 1.82", "O -1.17 0.01 -1.82", "Si -2.49 -0.52 -0.91", "Si 1.70 1.90 0.91", "O 1.74 -1.52 -1.62", "O 0.45 -2.28 1.62", "Si 2.78 -0.48 -0.98", "Si -0.98 -2.65 0.98", "O -0.75 2.60 -1.53", "O -1.87 1.95 1.53", "Si -0.78 1.46 -2.67", "Si -0.87 1.40 2.67", "O -3.31 0.70 -0.32", "O 1.05 3.22 0.32", "O -1.37 0.02 3.29", "O 0.67 1.19 -3.29", "O 3.54 -1.07 0.29", "O -0.84 -3.60 -0.29", "Si 0.13 3.81 -0.91", "Si -3.37 1.79 0.91", "O -3.32 -1.62 -1.66", "O 3.07 2.07 1.66", "Si 1.65 -2.74 -2.73", "Si 1.55 -2.80 2.73", "O 3.73 0.15 -2.08", "O -1.99 -3.15 2.08"], "highest_saddle": ["Pt 0.00 0.00 0.00", "O 1.65 0.31 1.12", "O -1.69 0.20 -1.11", "O -1.47 -0.87 1.18", "O 2.06 -0.89 -1.09", "O 0.35 1.32 -2.24", "Si -1.17 1.69 -1.79", "Si -2.71 -0.40 0.11", "Si 2.91 -0.25 0.14", "Si 1.46 1.75 2.02", "O -1.13 2.77 -0.61", "O 0.97 2.86 0.98", "Si -1.02 -2.34 1.98", "O 0.43 -2.04 2.58", "Si 1.63 -2.36 -1.74", "O 0.39 1.36 3.13", "O 0.41 -2.06 -2.74", "O 1.24 -3.29 -0.49", "O -0.99 -3.46 0.83", "O -3.54 0.76 0.78", "Si -0.03 3.77 0.08", "O -2.03 2.08 2.52", "O 3.71 1.00 -0.40", "O -3.52 -1.62 -0.46", "O 3.74 -1.20 1.06", "Si 1.42 1.83 -3.41", "O -2.02 -2.84 -2.25", "O -2.10 2.08 -3.00", "Si -1.09 1.62 3.76", "Si -1.02 -2.36 -3.44", "Si 0.18 -4.34 0.12", "O 2.81 2.07 -2.66", "O 2.90 2.09 2.59", "Si -3.53 1.92 1.96", "O -1.57 -0.99 -4.09"]}, "warnings_in_any_run_including_those_set_aside": {"cutoff_below_recommended": "The cutoff of 420 eV is below the recommended 500 eV.", "changed_orbitals": "An atom's p, d or f electrons moved to other orbitals or atoms between two SCF runs.", "neb_electronic_states": "The barrier may be based on energies from two different electronic states.", "neb_end_point": "The last end point is at least 0.022 eV higher than another geometry on the same side of the energy maximum, so the barrier from this end point is underestimated.", "lost_moment": "An atom or the cell lost its initial magnetic moment.", "changed_spin": "The magnetic moment of an atom or the cell changed by 0.3 Bohr magnetons between two SCF runs."}, "run_times": ["a first look at one charge, with several r²SCAN relaxations side by side, in our DFT code (73 atoms): 188 s on 16 vCPUs (AMD EPYC).", "a stretch of the search, which is many r²SCAN relaxations and elastic bands, in our DFT code, 6 runs (73 to 244 atoms): 861 to 7,034 s each on 16 vCPUs (AMD EPYC).", "r²SCAN single point, in our DFT code, 6 runs (73 atoms): 10 to 19 s each on 16 vCPUs (AMD EPYC).", "r²SCAN single point, at the higher cutoff and on the finer mesh, in our DFT code, 6 runs (244 atoms): 38 to 65 s each on 16 vCPUs (AMD EPYC).", "relaxations in r²SCAN and then in HSE06, in our DFT code, 3 runs (73 atoms): 37 to 65 s each on 16 vCPUs (AMD EPYC).", "elastic bands in r²SCAN and then in HSE06, with their ends' relaxations, in our DFT code, 3 runs (73 atoms): 179 to 303 s each on 16 vCPUs (AMD EPYC).", "HSE06 single point, in our DFT code (73 atoms): 40 s on 16 vCPUs (AMD EPYC).", "r²SCAN single points that test a closed shell against spin-polarised states, in our DFT code (244 atoms): 302 s on 16 vCPUs (AMD EPYC).", "r²SCAN and HSE06 single points that test a closed shell against spin-polarised states, in our DFT code, 2 runs (73 atoms): 218 to 242 s each on 16 vCPUs (AMD EPYC)."]}